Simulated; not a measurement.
{"material": "amorphous Hf₀.₉Si₀.₁O₂ on Ge₇Sn", "family": "amorphous insulators on silicon, germanium and other cubic channels", "design": {"channel": "Ge7Sn", "host": "Hf", "guest": "Si", "share": 0.1, "nitrogen": 0}, "what": "one cell of amorphous Hf₀.₉Si₀.₁O₂", "formula": "Hf30O66Si3", "method": "Quenched from the melt with the learned potential PET-MAD, which also gave the vibrations, and relaxed with its cell in r²SCAN (our DFT code). The gap with vibrations is from one snapshot, so its difference from the gap at rest is noisy. A gap is at Γ. It passes over one filled level for every 20 anions, and up to as many empty ones that are spread over fewer than ten atoms. The optical permittivity is from r²SCAN in VASP.", "check_against_measurements": {"summary": "This method failed its check, against internal photoemission from one group on 12 channels and photoemission from seven groups on silicon. Between channels, a change in the insulator's conduction edge over the channel's valence edge was 0.68 eV off (root mean square), where 0.5 was allowed and predicting no change gives 0.70. A change of insulator was 0.69 eV off for electrons, against 0.64, and 0.87 for holes, against 0.92. Without silica, both were about twice as far off as predicting no change. Against internal photoemission, the conduction edges of insulators other than silica lay 0.5 eV too low on silicon, on average, and 0.5 eV too high on germanium. Barriers for holes were 0.7 eV too high on average, and Al₂O₃'s and HfO₂'s on silicon 0.9 to 2.3 eV too high. Nine of the alloy channels weren't compared, SiGe among them. The channel's gap, which the barrier for electrons subtracts, is unchecked, as are the density, the permittivity and the bonds.", "properties": {}}, "caveats": ["By our own rule, a cell is partly crystallised if its cations' strongest Bragg peak is over half a perfect crystal's. Glassy ones have 0.15 to 0.4 of it, and some lie between.", "The hybrid's gaps of these glasses can miss those of real films by about 2 eV either way. Silica's is 9.9 eV against a measured 8.9 (Afanas'ev and Stesmans, 2000)."], "quench_ps": 14.4, "partly_crystallised": false, "density_g_cm3": 8.299, "optical_permittivity_zz": 3.872, "gap_ev": {"r2scan": 4.835, "hse06": 5.927, "dielectric_dependent_pbe0": 6.763, "dielectric_dependent_pbe0_with_vibrations": 6.502}, "cations": {"Hf": {"anions_around": 6.333, "median_bond_angstrom": 2.093}, "Si": {"anions_around": 4.0, "median_bond_angstrom": 1.634}}, "largest_force_left_ev_angstrom": 0.038, "structure_from_learned_potential": {"lattice_angstrom": [[10.915, 0.0, 0.0], [0.0, 10.915, 0.0], [0.0, 0.0, 10.915]], "sites_fractional": [["O", 0.4997, 0.9457, 0.5412], ["Hf", 0.0821, 0.3927, 0.5691], ["Hf", 0.0331, 0.0891, 0.3128], ["Hf", 0.8272, 0.2464, 0.6184], ["O", 0.5902, 0.0778, 0.3063], ["O", 0.9793, 0.5313, 0.3031], ["O", 0.3958, 0.8636, 0.3121], ["Hf", 0.8648, 0.8499, 0.1755], ["Hf", 0.1646, 0.3381, 0.0149], ["Si", 0.6403, 0.4106, 0.7963], ["O", 0.6606, 0.1862, 0.0397], ["O", 0.9119, 0.2169, 0.2426], ["Hf", 0.4085, 0.0414, 0.2605], ["Hf", 0.7405, 0.1268, 0.2068], ["O", 0.1479, 0.0551, 0.7047], ["O", 0.83, 0.8841, 0.873], ["O", 0.9757, 0.7331, 0.1026], ["O", 0.9079, 0.3642, 0.4833], ["Hf", 0.6466, 0.6775, 0.6464], ["O", 0.0779, 0.8307, 0.6951], ["Hf", 0.9925, 0.6478, 0.6977], ["Hf", 0.3493, 0.3225, 0.7723], ["O", 0.0876, 0.9678, 0.9014], ["O", 0.3003, 0.8864, 0.7941], ["O", 0.8405, 0.0008, 0.3066], ["O", 0.9448, 0.7752, 0.533], ["O", 0.3855, 0.1607, 0.4239], ["O", 0.9004, 0.6455, 0.873], ["O", 0.1428, 0.7475, 0.3395], ["Hf", 0.85, 0.3951, 0.2761], ["O", 0.0281, 0.9759, 0.4537], ["O", 0.0108, 0.2417, 0.6611], ["Hf", 0.1838, 0.9904, 0.0754], ["O", 0.7183, 0.835, 0.5903], ["O", 0.5361, 0.3105, 0.8389], ["O", 0.1482, 0.1566, 0.0138], ["O", 0.5894, 0.0032, 0.8291], ["Hf", 0.1061, 0.6672, 0.0055], ["O", 0.0583, 0.4893, 0.9925], ["O", 0.8193, 0.6027, 0.6176], ["O", 0.647, 0.2741, 0.5648], ["O", 0.5406, 0.4736, 0.1323], ["Hf", 0.8781, 0.6224, 0.4373], ["O", 0.2652, 0.944, 0.514], ["O", 0.1549, 0.6683, 0.827], ["O", 0.23, 0.6048, 0.1318], ["Hf", 0.0396, 0.1601, 0.8312], ["O", 0.745, 0.7336, 0.0492], ["O", 0.461, 0.3939, 0.3752], ["Hf", 0.8343, 0.9194, 0.4819], ["O", 0.1853, 0.3684, 0.1968], ["O", 0.3627, 0.6303, 0.3186], ["Hf", 0.5155, 0.312, 0.0501], ["O", 0.7798, 0.3592, 0.7746], ["O", 0.4238, 0.6825, 0.96], ["O", 0.1386, 0.2115, 0.4251], ["O", 0.2121, 0.4429, 0.4236], ["O", 0.5413, 0.6986, 0.1799], ["O", 0.5536, 0.6642, 0.4743], ["Hf", 0.7401, 0.0447, 0.9087], ["O", 0.8551, 0.1263, 0.7966], ["O", 0.375, 0.9627, 0.1007], ["O", 0.6677, 0.7019, 0.8395], ["O", 0.8223, 0.7709, 0.3361], ["O", 0.4798, 0.7652, 0.6912], ["Hf", 0.3602, 0.7498, 0.1576], ["Hf", 0.2852, 0.302, 0.3306], ["Hf", 0.333, 0.6762, 0.7734], ["Si", 0.1565, 0.9238, 0.7773], ["O", 0.2759, 0.715, 0.5834], ["Hf", 0.884, 0.4407, 0.9313], ["O", 0.814, 0.0882, 0.5399], ["O", 0.2166, 0.8113, 0.0466], ["Hf", 0.539, 0.557, 0.3164], ["O", 0.0262, 0.9641, 0.1712], ["Hf", 0.2474, 0.1247, 0.5615], ["O", 0.7699, 0.9854, 0.0847], ["Hf", 0.5877, 0.6255, 0.0149], ["O", 0.2544, 0.309, 0.6087], ["O", 0.3466, 0.5014, 0.7553], ["Hf", 0.563, 0.2431, 0.4155], ["O", 0.6716, 0.4751, 0.9312], ["O", 0.4245, 0.2286, 0.189], ["O", 0.0206, 0.4731, 0.7278], ["O", 0.688, 0.2921, 0.2878], ["O", 0.7312, 0.5279, 0.3523], ["O", 0.0537, 0.5845, 0.5268], ["Hf", 0.4161, 0.793, 0.4861], ["O", 0.2183, 0.0815, 0.2476], ["O", 0.8338, 0.4358, 0.1036], ["O", 0.3498, 0.3445, 0.974], ["Hf", 0.4606, 0.9645, 0.7145], ["Hf", 0.1282, 0.8192, 0.5037], ["Hf", 0.1656, 0.572, 0.3038], ["O", 0.1799, 0.2896, 0.8301], ["O", 0.5929, 0.5043, 0.6964], ["O", 0.3836, 0.1329, 0.6968], ["O", 0.9684, 0.2837, 0.9495], ["Si", 0.7929, 0.748, 0.9065]]}, "structure_after_r2scan": {"lattice_angstrom": [[10.849, -0.113, -0.052], [-0.113, 11.191, -0.019], [-0.052, -0.019, 10.705]], "sites_fractional": [["O", 0.5061, 0.9334, 0.5201], ["Hf", 0.077, 0.3919, 0.5752], ["Hf", 0.0273, 0.0885, 0.3116], ["Hf", 0.8271, 0.2374, 0.62], ["O", 0.5865, 0.0828, 0.3089], ["O", 0.9779, 0.5297, 0.3003], ["O", 0.3923, 0.8602, 0.2972], ["Hf", 0.8625, 0.8533, 0.1723], ["Hf", 0.161, 0.3392, 0.0168], ["Si", 0.6442, 0.4143, 0.7935], ["O", 0.6539, 0.1791, 0.0366], ["O", 0.9071, 0.2145, 0.2405], ["Hf", 0.4018, 0.0403, 0.2688], ["Hf", 0.7362, 0.1236, 0.2061], ["O", 0.1425, 0.0543, 0.7078], ["O", 0.8283, 0.887, 0.8776], ["O", 0.9771, 0.7387, 0.1042], ["O", 0.9094, 0.3537, 0.4836], ["Hf", 0.6474, 0.6779, 0.6454], ["O", 0.0785, 0.8319, 0.6969], ["Hf", 0.9945, 0.6499, 0.6943], ["Hf", 0.3514, 0.3243, 0.7732], ["O", 0.0918, 0.9671, 0.9061], ["O", 0.3023, 0.8878, 0.7914], ["O", 0.8366, 0.0005, 0.3094], ["O", 0.9522, 0.7724, 0.5284], ["O", 0.3815, 0.1655, 0.4285], ["O", 0.9033, 0.6554, 0.8711], ["O", 0.1456, 0.745, 0.3449], ["Hf", 0.8506, 0.3896, 0.2725], ["O", 0.0327, 0.9792, 0.4573], ["O", 0.0123, 0.2413, 0.6673], ["Hf", 0.187, 0.9942, 0.0779], ["O", 0.7268, 0.8316, 0.5973], ["O", 0.5381, 0.3191, 0.8416], ["O", 0.1336, 0.1593, 0.0281], ["O", 0.5848, 0.9984, 0.8118], ["Hf", 0.1061, 0.6717, 0.0086], ["O", 0.0653, 0.4948, 0.9912], ["O", 0.8188, 0.6056, 0.6126], ["O", 0.6501, 0.2644, 0.5586], ["O", 0.5449, 0.4699, 0.1276], ["Hf", 0.8777, 0.6246, 0.4301], ["O", 0.2749, 0.9502, 0.5276], ["O", 0.1573, 0.6712, 0.8267], ["O", 0.2253, 0.6049, 0.1379], ["Hf", 0.0383, 0.1562, 0.839], ["O", 0.7459, 0.7336, 0.0507], ["O", 0.4617, 0.3991, 0.3826], ["Hf", 0.8387, 0.9156, 0.4853], ["O", 0.1887, 0.3734, 0.2015], ["O", 0.3663, 0.63, 0.3257], ["Hf", 0.5134, 0.3056, 0.059], ["O", 0.7796, 0.3572, 0.7691], ["O", 0.4241, 0.677, 0.9591], ["O", 0.1339, 0.2141, 0.4218], ["O", 0.2108, 0.4461, 0.434], ["O", 0.5453, 0.6888, 0.1815], ["O", 0.5621, 0.6649, 0.4683], ["Hf", 0.7292, 0.0405, 0.9066], ["O", 0.8513, 0.1267, 0.8047], ["O", 0.3743, 0.0089, 0.0924], ["O", 0.6666, 0.7048, 0.8385], ["O", 0.8217, 0.772, 0.3339], ["O", 0.4781, 0.7635, 0.6813], ["Hf", 0.3616, 0.7339, 0.1583], ["Hf", 0.2847, 0.3092, 0.3409], ["Hf", 0.3337, 0.6737, 0.7695], ["Si", 0.1591, 0.9258, 0.7791], ["O", 0.2725, 0.7153, 0.5784], ["Hf", 0.8917, 0.4446, 0.92], ["O", 0.8207, 0.0795, 0.5471], ["O", 0.2251, 0.8149, 0.0571], ["Hf", 0.545, 0.5512, 0.3157], ["O", 0.0199, 0.9656, 0.1692], ["Hf", 0.2381, 0.1284, 0.5636], ["O", 0.757, 0.9823, 0.0862], ["Hf", 0.591, 0.6218, 0.0121], ["O", 0.2536, 0.3078, 0.6083], ["O", 0.3417, 0.5012, 0.7573], ["Hf", 0.5589, 0.2458, 0.4077], ["O", 0.6867, 0.4861, 0.9233], ["O", 0.4233, 0.2362, 0.2051], ["O", 0.0126, 0.4762, 0.735], ["O", 0.6834, 0.2929, 0.275], ["O", 0.7324, 0.5228, 0.3503], ["O", 0.0483, 0.5769, 0.5258], ["Hf", 0.4191, 0.7801, 0.4742], ["O", 0.2125, 0.0658, 0.2601], ["O", 0.8425, 0.4312, 0.099], ["O", 0.3502, 0.3405, 0.9791], ["Hf", 0.453, 0.9654, 0.6924], ["Hf", 0.1334, 0.8296, 0.5046], ["Hf", 0.1625, 0.5715, 0.315], ["O", 0.1848, 0.2795, 0.8337], ["O", 0.5938, 0.5046, 0.6915], ["O", 0.3835, 0.1339, 0.6925], ["O", 0.9735, 0.2923, 0.9431], ["Si", 0.7941, 0.7517, 0.9061]]}, "run_times": ["r²SCAN and HSE06 on the channel's crystal in our DFT code (8 atoms): 55 s on 16 vCPUs (Intel Xeon).", "melt, quench and vibrations of the glass with PET-MAD, 6 runs (99 atoms): 1,576 to 2,757 s each on 4 vCPUs (AMD EPYC).", "r²SCAN relaxation of the glass in our DFT code, 6 runs (99 atoms): 158 to 299 s each on 16 vCPUs (AMD EPYC, Intel Xeon).", "levels of the glass in our DFT code, once with HSE06 and twice with dielectric-dependent PBE0, 6 runs (99 atoms): 419 to 753 s each on 16 vCPUs (AMD EPYC, Intel Xeon).", "melt and quench of the insulator on the channel with PET-MAD, 10 runs (233 atoms): 817 to 1,363 s each on 16 vCPUs (AMD EPYC, Intel Xeon).", "r²SCAN relaxation of the stack in our DFT code, 10 runs (233 atoms): 381 to 1,244 s each on 16 vCPUs (AMD EPYC, Intel Xeon)."]}